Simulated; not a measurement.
{"formula": "ThRh2Ge2", "space_group": "I4/mmm", "property": "dilute substitutional solute", "of": {"solute": "P"}, "method": {"name": "r²SCAN supercell, relaxed in a fixed cell and corrected for its strain", "program": "dft", "known_error": "In pure non-magnetic metals, plain r²SCAN missed 22 measured heats of solution by 0.13 eV on average and up to 0.5, 32 changes of volume by 0.6 Å³ and up to 3.8, with transition metals' the worst, and 18 bindings with a vacancy by 0.07 eV and up to 0.2, and all three heats at saturation were 0.3 to 0.7 eV too high; no compound was checked."}, "notes": ["One atom of P took the place of one of Ge or Rh or Th in a supercell of 50 atoms that repeats every 9.3 Å, and the atoms were relaxed in the fixed cell. Each of three unlike sites was calculated.", "The values leave out spin–orbit coupling.", "The remaining notes are on the crystal's structure and ground state.", "A real form can lie above another if it is made at high pressure or temperature. DFT can also misrank two forms, as r²SCAN puts rutile above anatase, and hcp Co above bcc."], "caution": "Some of these results are doubtful; see the notes after them.", "values": {"replaces": "Ge", "heat_of_solution_from_its_element_eV": -1.34, "chemical_potential_of_the_replaced_atom_for_that_heat_from_its_element_eV": -0.73, "heat_of_solution_at_saturation_eV": 0.37, "change_of_volume_Å3_per_solute_atom": -4.2}, "structure": {"cell": {"a": 4.176, "c": 10.388}, "sites": [["Th", "2a", 0, 0, 0], ["Rh", "4d", 0, 0.5, 0.25], ["Ge", "4e", 0, 0, 0.3777]], "relaxed_in": "r²SCAN", "starting_structure": "a calculated one from the Materials Project"}, "ground_state": {"method": "r²SCAN", "program": "dft", "energy_above_hull_meV_per_atom": 23, "magnetic_order": "none"}, "notes_on_the_results": {"notes": ["Its heat of solution on Ge is −1.34 eV, counted from black P (space group Cmce; measured enthalpies usually start from red P or else from white P, which lies higher), so dissolving it gives off heat. That is for the growth of the host that favours the solute most, with a chemical potential, counted from the element at 0 K, of −0.73 eV for Ge, in equilibrium with solid ThRh₆Ge₄ (structure by analogy) and solid Th₃Rh₄Ge₄ (structure by analogy). The heat would be 1.13 eV on Rh and 2.16 eV on Th, in the growth that favours each. So those differences needn't be site preferences. The P prefers the site of Ge to that of Rh by 2.77 eV where the host is grown poorest in Ge, and the site of Ge to that of Rh by 2.18 eV where it is poorest in Rh or Th. At saturation the heat on Ge is 0.37 eV, with chemical potentials, counted from the elements at 0 K, of −1.32 eV for P and −0.34 eV for Ge, in equilibrium with solid ThRh₆Ge₄ (structure by analogy), solid Th₂Rh₃Ge₅ (structure by analogy) and solid Th₂RhP₂ from Alexandria. That heat depends on how stable solid ThRh₆Ge₄, solid Th₂Rh₃Ge₅ and solid Th₂RhP₂ really are, for which only a predicted structure was used. The higher the heat at saturation, the less dissolves.", "With the P on Ge, relaxing moves the nearest atoms: 4 Rh by 0.08 Å inwards; 1 Ge by 0.03 Å inwards. The P stays on the site, and as nearest neighbours has 4 Rh at 2.40 Å and 1 Ge at 2.50 Å. By the cell's stress and the host's bulk modulus, each atom of P would shrink the crystal by 4.2 Å³, or 23% of a mean atom's volume. This state has no moments, and no run started with one on the solute.", "On Rh the P would change the volume by +4.4 Å³, ends 0.60 Å off the site, and has 4 Ge at 2.36 to 2.74 Å and 2 Rh at 2.42 to 2.45 Å. On Th it would change the volume by −0.3 Å³, ends 1.06 Å off the site, and has 2 Ge at 2.41 to 2.87 Å and 2 Rh at 2.43 Å.", "No site between the atoms was calculated. Each cell was relaxed again after the P had been pushed 0.3 Å off its place, so that no symmetry could hold it. That lowered the cell's energy by 1.19 eV for the lone P on Th, and the results above are for that form. A lower form may still have been missed. Zero-point motion and the entropy of vibrations are left out.", "The remaining notes are on the crystal's structure and ground state.", "The crystal lies 23 meV per atom above another structure of this formula, one built by analogy in space group P4/nmm."]}, "run_times": {"this_property": ["Choice of a supercell: 2 s on 16 vCPUs (Intel Xeon).", "r²SCAN single point, 11 runs: from 35 s (5 atoms, 1,750 k-points) to 6.4 min (50 atoms, 175 k-points) on 16 vCPUs, summing to 31 min.", "r²SCAN relaxation in a fixed cell, 10 runs (50 atoms, 18 k-points): from 27 s (4 steps) to 2.6 min (10 steps) on 16 vCPUs (Intel Xeon), summing to 14 min.", "Together these used 12 vCPU-hours.", "Its runs, timed or not, include those on the perfect crystal, but not any shared ones behind its elements' energies and its competing phases."]}}